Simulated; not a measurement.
{"formula": "BaLu2O4", "space_group": "Pnma", "property": "point defect", "of": {"defect": "Lu on Ba's site"}, "method": {"name": "HSE06 supercell at one k-point, with the atoms relaxed from where r²SCAN left them after a search in PBEsol, and corrected for its size, with r²SCAN's changes of energy in a larger supercell of 168 atoms", "program": "VASP 6.6.1, with our DFT code for the band gap and the permittivities, and pydefect 0.10.1 for the correction", "known_error": "This sort of defect wasn't checked systematically, but donors' levels deeper than 0.1 eV were 0.3 eV from measured ones on average, and anion vacancies' 0.5 eV; those tests had no larger supercell and no relaxation in the hybrid."}, "notes": ["Charges from +1 to −1 were calculated, in a supercell of 84 atoms whose images lie 10.1 Å apart. There, at one mean-value k-point, away from Γ, VASP relaxed 20 defect structures with PBEsol, and then, with r²SCAN, the best at each charge that the defect held. A relaxation stops, often at its first step in the second functional, once it is predicted to gain under 4 meV more in the first or 8 meV in the second, and that gain is counted. One that runs out of steps may have up to 50 meV left. The size correction (after Kumagai and Oba) uses a static permittivity of 16.3 to 18.8 by axis.", "Only the nearest neighbours are listed, so longer bonds may be left out.", "The remaining notes are on the crystal's structure and ground state.", "The gap in r²SCAN is typically 20 to 30% too narrow, by our tests."], "caution": "Some of these results are doubtful; see the notes after them.", "structure": {"cell": {"a": 10.299, "b": 3.379, "c": 11.93}, "sites": [["Ba", "4c", 0.2463, 0.25, 0.1499], ["Lu", "4c", 0.0724, 0.25, 0.3897], ["Lu", "4c", 0.0782, 0.25, 0.8921], ["O", "4c", 0.07, 0.25, 0.5738], ["O", "4c", 0.2908, 0.25, 0.8461], ["O", "4c", 0.3866, 0.25, 0.5179], ["O", "4c", 0.4804, 0.25, 0.2825]], "relaxed_in": "r²SCAN", "starting_structure": "a calculated one from the Materials Project"}, "values": {"host_band_gap_eV": 4.72, "stable_charges": [1, 0], "further_charges_may_be_stable": true, "transition_levels": [{"charges": "+1/0", "above_valence_band_eV": 4.6, "below_conduction_band_eV": 0.12}]}, "ground_state": {"method": "r²SCAN", "program": "our DFT code", "energy_above_hull_meV_per_atom": 0, "magnetic_order": "none"}, "notes_on_the_results": {"notes": ["VASP then relaxed the perfect cell and two of the defect's structures in HSE06, on the same lattice. The perfect cell's atoms moved by up to 0.01 Å, which gained 0.02 eV, and the defect's structures were given the same moves beforehand. The valence-band top is the perfect cell's highest level, moved by r²SCAN's step from its k-point to the true top. The gap of 4.72 eV is HSE06's by our DFT code on r²SCAN's structure, plus the 0.03 eV by which relaxing widened it at the cell's k-point.", "With r²SCAN, VASP also relaxed the states that are stable or nearly so in a larger supercell, of 168 atoms whose images lie 14.5 Å apart, and corrected them likewise. That changed their energies by −0.01 eV at +1 and −0.04 eV at 0. HSE06 wasn't run in that cell, and its energies at those charges are given the same changes.", "As the Fermi level rises through the gap, the defect's charge goes from +1 to 0. (+1/0) lies 4.60 eV above the valence-band top and 0.12 eV below the conduction-band bottom. No negative state was found to be stable in the gap (but no starting structure put a second electron into the first one's distortion).", "Counting from the valence-band top, the study from r²SCAN's energies, in HSE06's gap of 4.69 eV on r²SCAN's structure, has (+1/0) at 4.40 eV. That study's energy at a charge of 0 isn't plain r²SCAN's, whose self-interaction tends to spread a carrier. The trapped electron's energy is taken from its orbital, as calculated in the same structure without that carrier. Not all of that study's levels are settled.", "At a charge of +1, it has 5 O at 2.22 to 2.28 Å, where Ba had 8 O at 2.67 to 2.90 Å (of which 4 O are now 3.37 to 3.75 Å away), and lies 0.9 Å off the site. At a charge of 0, with one unpaired electron and 55% of the atoms' spin on one Lu, it has 4 O at 2.24 Å, where Ba had 8 O at 2.67 to 2.90 Å (of which 4 O are now 3.37 to 3.84 Å away), and lies 0.8 Å off the site.", "The defect's own relaxation in HSE06 gained 0.01 eV at +1 and 0.02 eV at 0.", "At a charge of −1 the extra electrons spread widely from each of the search's usual starting structures that settled in PBEsol, whose conduction band lies too low. So four distorted starting structures were relaxed again at a k-point where that band lies 1.00 eV higher. None gave a settled structure with those electrons localised in the gap. A DX centre isn't ruled out.", "HSE06 often makes so wide a gap too narrow, by a few tenths of an eV or, in the widest, by over 2 eV, so levels may lie further from one edge or both than is given, and one just inside the true gap may be missed.", "The remaining notes are on the crystal's structure and ground state.", "Learned potentials relaxed some other structures of this formula and put them higher, and DFT didn't calculate them, so one may still be lower."]}, "run_times": {"this_property": ["Our DFT code, r²SCAN single point (28 atoms, 24 k-points): 40 s on 4 vCPUs (Intel Xeon Platinum 8259CL).", "Our DFT code, HSE06 single point with band energies (28 atoms, 12 k-points, bands at 3 k-points): 2.3 min on 16 vCPUs (AMD EPYC).", "Our DFT code, r²SCAN single point with band energies (28 atoms, 48 k-points, bands at 4 k-points): 24 s on 4 vCPUs (AMD EPYC 9R45).", "Our DFT code, r²SCAN DFPT Γ-point phonons, permittivity and Born charges with their ground state (28 atoms, 24 k-points, further k-points of its own for the field's response): 7 s on one H100 GPU.", "pydefect, finite-size charge corrections, 26 runs: 2 to 6 s each on 4 vCPUs, summing to 60 s.", "Its runs, timed or not, include those on the perfect crystal, and the semilocal search for the defect's structures."]}}